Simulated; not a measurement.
{"formula": "TiVGeN", "space_group": "P-3m1", "property": "electric field gradients and quadrupole couplings", "method": {"name": "r²SCAN", "program": "dft", "known_error": "In our tests on 74 crystals, none a known magnet or with a U, 83 quadrupole couplings lay typically 10% from the measured ones, but small ones can be far off, and in four salts with nearly degenerate d orbitals Fe's Mössbauer splittings were mostly 1.6 to 3 times too large."}, "notes": ["The gradients are for atoms at rest. Vzz is the tensor's principal value of largest size. A coupling is the size of eQVzz/h, for the isotope's tabulated quadrupole moment Q (Stone, IAEA, INDC(NDS)-0833, 2021). A site's number counts its element's sites in the structure's order.", "The gradients are those of the magnetic state, whose order, uneven filling of the orbitals or slight distortion can give a site a gradient or an asymmetry that the structure's symmetry forbids. Where it makes a site's atoms differ, the largest is given. An NQR line leaves out the hyperfine field of that order, which would split it."], "caution": "Some of these results are doubtful; see the notes after them.", "structure": {"cell": {"a": 3.025, "c": 12.403}, "sites": [["Ti", "2d", "1/3", "2/3", 0.0922], ["V", "2d", "1/3", "2/3", 0.4177], ["Ge", "2d", "1/3", "2/3", 0.7414], ["N", "1a", 0, 0, 0], ["N", "1b", 0, 0, 0.5]], "relaxed_in": "r²SCAN", "starting_structure": "a calculated one from the Open Quantum Materials Database"}, "values": {"sites": {"Ti": {"Vzz_1e21_V_per_m2": 0.73, "asymmetry": 0.0, "isotope": "49Ti", "quadrupole_coupling_size_MHz": 4.36, "highest_NQR_line_MHz": 0.934}, "V": {"Vzz_1e21_V_per_m2": -0.33, "asymmetry": 0.0, "Vzz_axis": "along c", "isotope": "51V", "quadrupole_coupling_size_MHz": 0.413, "highest_NQR_line_MHz": 0.089}, "Ge": {"Vzz_1e21_V_per_m2": -18.9, "asymmetry": 0.0, "isotope": "73Ge", "quadrupole_coupling_size_MHz": 89.6, "highest_NQR_line_MHz": 14.9}, "N1": {"Vzz_1e21_V_per_m2": 0.17, "asymmetry": 0.0, "isotope": "14N", "quadrupole_coupling_size_MHz": 0.083, "highest_NQR_line_MHz": 0.062}, "N2": {"Vzz_1e21_V_per_m2": 0.01}}}, "ground_state": {"method": "r²SCAN", "program": "dft", "energy_above_hull_meV_per_atom": 95, "magnetic_order": "antiferromagnetic"}, "notes_on_the_results": {"notes": ["At V, a coarser mesh of k-points changes the gradient by 5%.", "By Löwdin's projections, V's d orbitals hold 3.90 electrons, and dxy + dx²−y² − (dxz + dyz)/2 − dz² is −0.10, with z along the axis of Vzz. These counts move charge from anions to cations, so they compare only between sites with like neighbours, and to about 0.03 electron. A positive imbalance makes Vzz more positive, but uneven p orbitals, which aren't counted, often outweigh it.", "At Ti, Ge, N1 and N2, a coarser mesh of k-points may change the gradient by up to a quarter, or by 0.04 × 10²¹ V/m² where it is small.", "At N2 the asymmetry comes out as 0.00, and 14N's coupling and highest NQR line as 0.0044 and 0.0033 MHz. Only Vzz is given as a value, and it shows only that the gradient is near zero, since in a metal so small a one may be mostly the k-mesh's noise.", "The remaining notes are on the crystal's structure and ground state.", "DFT often gives a metal weak moments that the real one lacks, so this one's may not be real."]}, "run_times": {"this_property": ["r²SCAN single point with electric field gradients, 2 runs (8 atoms, spin-polarised): 86 s (2,160 k-points) and 2.5 min (4,500 k-points) on 16 vCPUs (AMD EPYC).", "r²SCAN single point (8 atoms, 972 k-points, spin-polarised): 1.8 min on 4 vCPUs (AMD EPYC).", "Together these used 69 vCPU-minutes."]}}